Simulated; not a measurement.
{"formula": "Ni2H", "space_group": "P-3m1", "property": "magnetocrystalline anisotropy and orbital moments", "method": {"name": "r²SCAN with spin–orbit coupling, in the projected form, by second variation, summed by tetrahedra", "program": "dft", "known_error": "On 20 ferromagnetic metals in our tests, given their measured structures and orders, it had the measured easy direction for 16 and the anisotropy constant within a factor of two for 10, but another order can reverse its sign. r²SCAN has no unique form for spins that can tilt. On 60 random magnets with small cells, in the DFT code but with smearing, older PAW data and coarser k-meshes, the spin–orbit part in its multicollinear form, which we trust less, differed from the projected form's by a median of 21%, and had the other sign for 6. In the projected form, second variation came within 10% of self-consistent runs for 56 of the 58 of those that had both."}, "notes": ["The anisotropy is for 0 K, and includes the dipolar energy. We haven't tested the orbital moments against measurements."], "caution": "The crystal's structure or ground state is in some doubt; see the notes after the results.", "values": {"anisotropy_constant_MJ_per_m3": -0.45, "anisotropy_energy_meV_per_magnetic_atom": -0.033, "easy_plane_at_right_angles_to": "c", "direction_is_clear_of_the_k_point_error": true, "orbital_moments_μB": {"spins along c": {"Ni": 0.041}, "spins along a": {"Ni": 0.037}}}, "structure": {"cell": {"a": 2.517, "c": 4.199}, "sites": [["Ni", "2d", "1/3", "2/3", 0.2605], ["H", "1a", 0, 0, 0]], "relaxed_in": "r²SCAN", "starting_structure": "a calculated one from the Materials Project"}, "ground_state": {"method": "r²SCAN", "program": "dft", "energy_above_hull_meV_per_atom": 43, "magnetic_order": "antiferromagnetic"}, "notes_on_the_results": {"notes": ["In the calculated order, spins are parallel out to 2.52 Å, and opposed in all of the Ni–Ni pairs at 2.63 Å and in none at 3.53 Å. The real crystal's pattern can be another.", "Spin–orbit coupling is added to the collinear state by second variation. In r²SCAN the spin moments within atomic spheres are Ni ±0.50 μB.", "The spins lie in the plane at right angles to c. Along c they cost 0.0326 meV per magnetic atom more, so K = −0.45 MJ/m³, to within about 0.05 from the k-points and how they are summed.", "In meV per magnetic atom, the energy along a less that along c is made of −0.0300 from spin–orbit coupling in second variation with smearing, +0.0036 from removing the smearing and −0.0062 from the dipolar fields between the atoms (without a sample's shape). Half the change in each element's spin–orbit energy is Ni −0.0290, H +0.0000. That splits what two elements cause together equally between them, and would add up to the first part if second order were exact.", "Orbital moments are means over a site's atoms, projected on orthogonalised (Löwdin) atomic orbitals, in second variation, and positive where parallel to the atom's spin.", "The dipolar part is summed over the spin density of the run without spin–orbit coupling. It leaves out each atom's field on itself, taking an atom to be all the points that lie nearest to it. With touching spheres as the atoms, it would be −0.0061 meV per magnetic atom, in place of −0.0062.", "In its projected form, r²SCAN sees the spin density only along the direction that is being tested, so a tilt of the spins away from that direction has no exchange field.", "The finest k-mesh has 7,776 points. The directions' energies are summed on it by tetrahedra, which have no smearing but converge more slowly with the k-mesh. The density, the spin and orbital moments and the elements' shares have a Gaussian smearing of 0.1 eV. The PAW data and the cutoff, of 561 eV, are the defaults of the DFT code.", "The remaining notes are on the crystal's structure and ground state.", "DFT often gives a metal weak moments that the real one lacks, so this one's may not be real."]}, "run_times": {"this_property": ["r²SCAN single point (6 atoms, 972 k-points, spin-polarised): 10 s on 4 vCPUs (Intel Xeon).", "NumPy and SciPy, dipolar sum over the spin density: 2 s on 4 vCPUs (Intel Xeon).", "r²SCAN single point with force-theorem magnetic anisotropy, continued from the converged state (6 atoms, 972 k-points, 7,776-point k-mesh for the non-self-consistent bands, spin-polarised): 1.7 min on 4 vCPUs (Intel Xeon).", "Together these used 7.7 vCPU-minutes."]}}